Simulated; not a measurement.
{"material": "amorphous La₀.₉Hf₀.₁O₁.₅₅ on Si", "family": "amorphous insulators on silicon, germanium and other cubic channels", "design": {"channel": "Si", "host": "La", "guest": "Hf", "share": 0.1, "nitrogen": 0}, "what": "one periodic stack of amorphous La₀.₉Hf₀.₁O₁.₅₅ and Si(001), with two interfaces", "formula": "Hf4La36O78Si88", "method": "A stack is periodic, with two abrupt interfaces on Si(001), and has no native oxide, interlayer, hydrogen or fixed charge. The insulator has just enough extra anions to take the electrons of the faces' cut bonds. The insulator was melted and quenched between the faces by the learned potential PET-MAD, with every mass set to 25 u, under restraints that keep the channel whole, its back bonds free of anions, the anions apart and the film unpolarised. Then r²SCAN relaxed it for up to about eight steps at one k-point, with the channel's inner planes held, and lined up the two sides by the potentials at their atoms. The insulator's edges are medians over 6 cells of the glass alone, which PET-MAD quenched and r²SCAN relaxed. They are from PBE0 with 1/ε∞ of exact exchange, in one snapshot of PET-MAD's zero-point and 300 K vibrations. The channel's edges are HSE06's at r²SCAN's lattice, with the valence edge raised as spin–orbit coupling raises r²SCAN's. The code is our DFT code, but for the channel's lattice and spin–orbit shift and the glass's ε∞, which are VASP's.", "check_against_measurements": {"summary": "This method failed its check, against internal photoemission from one group on 12 channels and photoemission from seven groups on silicon. Between channels, a change in the insulator's conduction edge over the channel's valence edge was 0.68 eV off (root mean square), where 0.5 was allowed and predicting no change gives 0.70. A change of insulator was 0.69 eV off for electrons, against 0.64, and 0.87 for holes, against 0.92. Without silica, both were about twice as far off as predicting no change. Against internal photoemission, the conduction edges of insulators other than silica lay 0.5 eV too low on silicon, on average, and 0.5 eV too high on germanium. Barriers for holes were 0.7 eV too high on average, and Al₂O₃'s and HfO₂'s on silicon 0.9 to 2.3 eV too high. Nine of the alloy channels weren't compared, SiGe among them. The channel's gap, which the barrier for electrons subtracts, is unchecked, as are the density, the permittivity and the bonds.", "properties": {}}, "caveats": ["The potential feels no long-range field, and it sets where the ions near the interface end up, and so the interface's dipole. Melting eight pairs again in r²SCAN moved their mean barriers by up to 0.7 eV, and the standard errors leave that out.", "A stack has a gap if r²SCAN gives it over 0.3 eV at its one k-point. The others are averaged in, and the mean is unsound if they are the majority.", "By our own rule, a cell is partly crystallised if its cations' strongest Bragg peak is over half a perfect crystal's. Glassy ones have 0.15 to 0.4 of it, and some lie between.", "The hybrid's gaps of these glasses can miss those of real films by about 2 eV either way. Silica's is 9.9 eV against a measured 8.9 (Afanas'ev and Stesmans, 2000)."], "against_photoemission": "This very pair wasn't compared. In the check's AlLaO₃ on Si, the insulator's conduction edge over the channel's valence edge is within 0.1 eV of one group's measured value, and the barrier for holes is 0.36 eV above what follows from that group's gap of the insulator. In the check's LaLuO₃ on Si, the insulator's conduction edge over the channel's valence edge is 0.12 eV below one group's measured value, and the barrier for holes is 0.21 eV above what follows from that group's gap of the insulator. In the check's LaScO₃ on Si, the insulator's conduction edge over the channel's valence edge is 0.18 eV below one group's measured value, and the barrier for holes is within 0.1 eV of what follows from that group's gap of the insulator. This design may miss by another amount.", "this_stack": {"electron_barrier_ev": 1.59, "hole_barrier_ev": 2.449, "r2scan_gap_at_one_k_point_ev": 1.07}, "mean_of_all_stacks": {"electron_barrier_ev": 1.825, "hole_barrier_ev": 2.216, "percent_with_a_gap": 100.0}, "partly_crystallised": false, "strongest_bragg_peak_of_the_cations": 0.343, "mean_atom_of_the_channel_faces": {"bonds_to_insulator_anions": 2.0, "bonds_to_insulator_cations": 0.0, "bonds_along_the_face": 0.0, "share_with_under_four_bonds": 0.0}, "largest_force_left_ev_angstrom": 0.775, "quench_ps": 14.1, "structure_from_learned_potential": {"lattice_angstrom": [[10.88, 0.0, 0.0], [0.0, 10.88, 0.0], [0.0, 0.0, 32.22]], "sites_fractional": [["Si", 0.9842, 0.9757, 0.426], ["Si", 0.2665, 0.284, 0.4274], ["Si", 0.0214, 0.5241, 0.4215], ["Si", 0.2357, 0.7242, 0.4279], ["Si", 0.5133, 0.0238, 0.4224], ["Si", 0.7295, 0.2244, 0.4254], ["Si", 0.4838, 0.4815, 0.4261], ["Si", 0.782, 0.7576, 0.4217], ["Si", 0.1288, 0.38, 0.3809], ["Si", 0.369, 0.133, 0.3832], ["Si", 0.1306, 0.8718, 0.3842], ["Si", 0.377, 0.6233, 0.3827], ["Si", 0.6267, 0.373, 0.3832], ["Si", 0.8774, 0.1219, 0.3838], ["Si", 0.6264, 0.8724, 0.3831], ["Si", 0.8829, 0.6253, 0.3772], ["Si", 0.0005, 0.25, 0.3401], ["Si", 0.2501, 0.0009, 0.3402], ["Si", 0.0064, 0.7548, 0.3374], ["Si", 0.2526, 0.5023, 0.3378], ["Si", 0.4992, 0.2516, 0.339], ["Si", 0.7514, 0.9998, 0.3393], ["Si", 0.5005, 0.7498, 0.3396], ["Si", 0.7492, 0.4983, 0.3388], ["Si", 0.125, 0.125, 0.2955], ["Si", 0.375, 0.375, 0.2955], ["Si", 0.125, 0.625, 0.2955], ["Si", 0.375, 0.875, 0.2955], ["Si", 0.625, 0.125, 0.2955], ["Si", 0.875, 0.375, 0.2955], ["Si", 0.625, 0.625, 0.2955], ["Si", 0.875, 0.875, 0.2955], ["Si", 0.0, 0.0, 0.2532], ["Si", 0.25, 0.25, 0.2532], ["Si", 0.0, 0.5, 0.2532], ["Si", 0.25, 0.75, 0.2532], ["Si", 0.5, 0.0, 0.2532], ["Si", 0.75, 0.25, 0.2532], ["Si", 0.5, 0.5, 0.2532], ["Si", 0.75, 0.75, 0.2532], ["Si", 0.125, 0.375, 0.211], ["Si", 0.375, 0.125, 0.211], ["Si", 0.125, 0.875, 0.211], ["Si", 0.375, 0.625, 0.211], ["Si", 0.625, 0.375, 0.211], ["Si", 0.875, 0.125, 0.211], ["Si", 0.625, 0.875, 0.211], ["Si", 0.875, 0.625, 0.211], ["Si", 0.0, 0.25, 0.1688], ["Si", 0.25, 0.0, 0.1688], ["Si", 0.0, 0.75, 0.1688], ["Si", 0.25, 0.5, 0.1688], ["Si", 0.5, 0.25, 0.1688], ["Si", 0.75, 0.0, 0.1688], ["Si", 0.5, 0.75, 0.1688], ["Si", 0.75, 0.5, 0.1688], ["Si", 0.125, 0.125, 0.1266], ["Si", 0.375, 0.375, 0.1266], ["Si", 0.125, 0.625, 0.1266], ["Si", 0.375, 0.875, 0.1266], ["Si", 0.625, 0.125, 0.1266], ["Si", 0.875, 0.375, 0.1266], ["Si", 0.625, 0.625, 0.1266], ["Si", 0.875, 0.875, 0.1266], ["Si", 0.0029, 0.9981, 0.0836], ["Si", 0.249, 0.2513, 0.0829], ["Si", 0.0005, 0.4994, 0.0847], ["Si", 0.2518, 0.7478, 0.0841], ["Si", 0.4999, 0.0008, 0.0854], ["Si", 0.754, 0.2486, 0.0853], ["Si", 0.5006, 0.5003, 0.0833], ["Si", 0.7532, 0.7462, 0.0835], ["Si", 0.1223, 0.3777, 0.0408], ["Si", 0.3808, 0.1284, 0.0419], ["Si", 0.1268, 0.8705, 0.0409], ["Si", 0.3754, 0.6247, 0.0401], ["Si", 0.6349, 0.3777, 0.0434], ["Si", 0.8831, 0.1293, 0.042], ["Si", 0.624, 0.8729, 0.0441], ["Si", 0.8799, 0.6209, 0.0404], ["Si", 0.9812, 0.2752, 0.9966], ["Si", 0.2745, 0.9814, 0.0027], ["Si", 0.0255, 0.721, 0.9979], ["Si", 0.2325, 0.5145, 0.9983], ["Si", 0.5346, 0.2334, 0.0027], ["Si", 0.7382, 0.0135, 0.0058], ["Si", 0.4825, 0.7735, 0.9999], ["Si", 0.7713, 0.4808, 0.9978], ["La", 0.0114, 0.9954, 0.9375], ["La", 0.4032, 0.0234, 0.6247], ["O", 0.3736, 0.8748, 0.9866], ["La", 0.236, 0.7412, 0.5465], ["O", 0.467, 0.7314, 0.5483], ["O", 0.3405, 0.6882, 0.725], ["O", 0.0634, 0.4565, 0.6236], ["O", 0.2933, 0.4472, 0.959], ["La", 0.0501, 0.8689, 0.6282], ["La", 0.0984, 0.4354, 0.5216], ["O", 0.7885, 0.1791, 0.619], ["O", 0.2003, 0.2559, 0.4713], ["O", 0.8088, 0.4064, 0.8232], ["O", 0.5354, 0.5389, 0.4698], ["O", 0.0868, 0.8549, 0.7869], ["O", 0.7484, 0.6915, 0.4657], ["La", 0.3065, 0.2246, 0.9245], ["O", 0.1383, 0.92, 0.6998], ["O", 0.9593, 0.4702, 0.4633], ["O", 0.4475, 0.3871, 0.7416], ["Hf", 0.3128, 0.5103, 0.7424], ["O", 0.6958, 0.5833, 0.5594], ["O", 0.6998, 0.2676, 0.8833], ["La", 0.766, 0.4638, 0.4984], ["La", 0.0896, 0.6628, 0.8936], ["O", 0.8913, 0.6805, 0.8711], ["O", 0.023, 0.2513, 0.8216], ["O", 0.7229, 0.267, 0.7376], ["O", 0.3672, 0.0708, 0.5545], ["O", 0.5883, 0.6534, 0.6926], ["La", 0.356, 0.8787, 0.9012], ["O", 0.0303, 0.6513, 0.54], ["La", 0.4479, 0.173, 0.7313], ["O", 0.5322, 0.7337, 0.9547], ["La", 0.9444, 0.8493, 0.7329], ["La", 0.4914, 0.5094, 0.928], ["O", 0.3486, 0.6602, 0.8881], ["O", 0.0926, 0.9136, 0.5534], ["O", 0.502, 0.9418, 0.7392], ["O", 0.781, 0.4386, 0.6502], ["O", 0.766, 0.9047, 0.6849], ["La", 0.6491, 0.092, 0.9132], ["O", 0.2975, 0.7625, 0.4719], ["O", 0.2715, 0.5195, 0.5576], ["O", 0.4199, 0.3869, 0.8715], ["O", 0.1489, 0.4376, 0.7579], ["La", 0.9198, 0.3101, 0.7641], ["O", 0.9712, 0.7694, 0.9536], ["Hf", 0.4543, 0.6417, 0.8347], ["O", 0.5021, 0.2877, 0.9574], ["La", 0.3918, 0.667, 0.653], ["O", 0.8622, 0.8036, 0.5881], ["O", 0.5838, 0.3143, 0.5444], ["O", 0.8728, 0.375, 0.9826], ["O", 0.71, 0.5408, 0.9573], ["La", 0.2783, 0.872, 0.7547], ["O", 0.5484, 0.1715, 0.6674], ["O", 0.2421, 0.0969, 0.7509], ["La", 0.0317, 0.5091, 0.6933], ["La", 0.7837, 0.6129, 0.8102], ["La", 0.8805, 0.5782, 0.5986], ["O", 0.4439, 0.0648, 0.9086], ["O", 0.4628, 0.9776, 0.4674], ["La", 0.7382, 0.7442, 0.9177], ["O", 0.2578, 0.499, 0.6806], ["O", 0.5838, 0.5562, 0.7952], ["O", 0.7681, 0.2708, 0.4707], ["O", 0.2612, 0.1723, 0.6636], ["O", 0.2649, 0.8077, 0.6162], ["O", 0.0867, 0.4579, 0.877], ["O", 0.956, 0.0712, 0.7411], ["O", 0.6342, 0.1199, 0.9918], ["O", 0.6806, 0.8951, 0.5208], ["O", 0.6212, 0.1219, 0.4373], ["La", 0.9124, 0.3121, 0.8813], ["O", 0.5387, 0.1457, 0.8003], ["La", 0.484, 0.5084, 0.5461], ["O", 0.3183, 0.5566, 0.8045], ["O", 0.1322, 0.621, 0.9806], ["La", 0.1872, 0.0897, 0.5196], ["La", 0.5387, 0.7754, 0.4819], ["O", 0.6042, 0.618, 0.8746], ["La", 0.2141, 0.37, 0.8307], ["O", 0.3792, 0.3797, 0.4403], ["Hf", 0.617, 0.8272, 0.7077], ["La", 0.63, 0.3077, 0.6151], ["La", 0.2643, 0.3699, 0.6222], ["La", 0.6503, 0.8283, 0.5886], ["O", 0.5132, 0.8533, 0.653], ["O", 0.1272, 0.6217, 0.44], ["O", 0.0282, 0.0055, 0.4728], ["La", 0.917, 0.8325, 0.5179], ["O", 0.7242, 0.8094, 0.764], ["O", 0.0332, 0.2196, 0.9536], ["O", 0.2199, 0.1689, 0.865], ["O", 0.4597, 0.4653, 0.6194], ["O", 0.1418, 0.8854, 0.8885], ["La", 0.5686, 0.1006, 0.5237], ["Hf", 0.1156, 0.1121, 0.701], ["La", 0.9744, 0.2579, 0.6119], ["O", 0.8574, 0.524, 0.7447], ["O", 0.9286, 0.0821, 0.8817], ["La", 0.6687, 0.469, 0.7135], ["O", 0.7864, 0.9615, 0.9611], ["O", 0.5862, 0.0299, 0.5895], ["La", 0.6039, 0.9476, 0.8076], ["O", 0.879, 0.8667, 0.4368], ["O", 0.0034, 0.0646, 0.6503], ["O", 0.1415, 0.2555, 0.5644], ["O", 0.2233, 0.0341, 0.9589], ["O", 0.658, 0.9054, 0.8768], ["La", 0.7863, 0.1174, 0.6861], ["O", 0.0115, 0.2772, 0.6936], ["La", 0.0788, 0.0437, 0.829], ["O", 0.9054, 0.406, 0.5525], ["O", 0.9824, 0.7077, 0.6732], ["O", 0.4304, 0.8219, 0.8242], ["La", 0.5929, 0.3381, 0.8258]]}, "structure_after_r2scan": {"lattice_angstrom": [[10.88, 0.0, 0.0], [0.0, 10.88, 0.0], [0.0, 0.0, 32.22]], "sites_fractional": [["Si", 0.9761, 0.9726, 0.4231], ["Si", 0.2699, 0.2719, 0.4243], ["Si", 0.0181, 0.5192, 0.4207], ["Si", 0.2339, 0.7186, 0.4261], ["Si", 0.513, 0.0135, 0.4177], ["Si", 0.724, 0.2176, 0.4233], ["Si", 0.4787, 0.4786, 0.4232], ["Si", 0.773, 0.7558, 0.4192], ["Si", 0.1262, 0.3735, 0.3812], ["Si", 0.3708, 0.1274, 0.3799], ["Si", 0.1294, 0.8704, 0.3841], ["Si", 0.3728, 0.6199, 0.3807], ["Si", 0.625, 0.3709, 0.3821], ["Si", 0.8732, 0.1196, 0.3817], ["Si", 0.6249, 0.8677, 0.3797], ["Si", 0.8795, 0.6212, 0.3768], ["Si", 0.9984, 0.2481, 0.3392], ["Si", 0.2476, 0.9979, 0.339], ["Si", 0.0043, 0.7528, 0.3375], ["Si", 0.2481, 0.4975, 0.3374], ["Si", 0.4992, 0.2503, 0.3377], ["Si", 0.7496, 0.9975, 0.3377], ["Si", 0.4968, 0.7462, 0.338], ["Si", 0.7474, 0.496, 0.338], ["Si", 0.125, 0.125, 0.2955], ["Si", 0.375, 0.375, 0.2955], ["Si", 0.125, 0.625, 0.2955], ["Si", 0.375, 0.875, 0.2955], ["Si", 0.625, 0.125, 0.2955], ["Si", 0.875, 0.375, 0.2955], ["Si", 0.625, 0.625, 0.2955], ["Si", 0.875, 0.875, 0.2955], ["Si", 0.0, 0.0, 0.2532], ["Si", 0.25, 0.25, 0.2532], ["Si", 0.0, 0.5, 0.2532], ["Si", 0.25, 0.75, 0.2532], ["Si", 0.5, 0.0, 0.2532], ["Si", 0.75, 0.25, 0.2532], ["Si", 0.5, 0.5, 0.2532], ["Si", 0.75, 0.75, 0.2532], ["Si", 0.125, 0.375, 0.211], ["Si", 0.375, 0.125, 0.211], ["Si", 0.125, 0.875, 0.211], ["Si", 0.375, 0.625, 0.211], ["Si", 0.625, 0.375, 0.211], ["Si", 0.875, 0.125, 0.211], ["Si", 0.625, 0.875, 0.211], ["Si", 0.875, 0.625, 0.211], ["Si", 0.0, 0.25, 0.1688], ["Si", 0.25, 0.0, 0.1688], ["Si", 0.0, 0.75, 0.1688], ["Si", 0.25, 0.5, 0.1688], ["Si", 0.5, 0.25, 0.1688], ["Si", 0.75, 0.0, 0.1688], ["Si", 0.5, 0.75, 0.1688], ["Si", 0.75, 0.5, 0.1688], ["Si", 0.125, 0.125, 0.1266], ["Si", 0.375, 0.375, 0.1266], ["Si", 0.125, 0.625, 0.1266], ["Si", 0.375, 0.875, 0.1266], ["Si", 0.625, 0.125, 0.1266], ["Si", 0.875, 0.375, 0.1266], ["Si", 0.625, 0.625, 0.1266], ["Si", 0.875, 0.875, 0.1266], ["Si", 0.0007, 0.9993, 0.0833], ["Si", 0.2476, 0.2519, 0.0829], ["Si", 0.9991, 0.4999, 0.084], ["Si", 0.2506, 0.7472, 0.0845], ["Si", 0.5003, 0.0007, 0.0848], ["Si", 0.7521, 0.2497, 0.0845], ["Si", 0.4994, 0.5014, 0.0833], ["Si", 0.7514, 0.7477, 0.0829], ["Si", 0.1194, 0.3761, 0.0397], ["Si", 0.3783, 0.1284, 0.042], ["Si", 0.1224, 0.867, 0.0419], ["Si", 0.372, 0.6236, 0.0399], ["Si", 0.6308, 0.3793, 0.0425], ["Si", 0.8795, 0.1285, 0.0405], ["Si", 0.6215, 0.8722, 0.042], ["Si", 0.8761, 0.6213, 0.0395], ["Si", 0.9748, 0.2771, 0.995], ["Si", 0.2678, 0.9797, 0.0047], ["Si", 0.0222, 0.7205, 0.9967], ["Si", 0.2289, 0.5149, 0.9973], ["Si", 0.5279, 0.2368, 0.0014], ["Si", 0.7325, 0.0159, 0.0032], ["Si", 0.4736, 0.7737, 0.9989], ["Si", 0.7658, 0.4831, 0.9963], ["La", 0.0052, 0.9941, 0.9351], ["La", 0.3386, 0.0081, 0.6192], ["O", 0.3672, 0.8774, 0.9858], ["La", 0.2199, 0.7518, 0.5428], ["O", 0.4397, 0.7276, 0.5531], ["O", 0.334, 0.6931, 0.7171], ["O", 0.0325, 0.4631, 0.6174], ["O", 0.2902, 0.4492, 0.9575], ["La", 0.024, 0.8658, 0.6258], ["La", 0.0685, 0.4504, 0.5278], ["O", 0.7695, 0.144, 0.6214], ["O", 0.2157, 0.2259, 0.4679], ["O", 0.812, 0.4182, 0.8224], ["O", 0.5287, 0.537, 0.4668], ["O", 0.0693, 0.8558, 0.7855], ["O", 0.7373, 0.6995, 0.4646], ["La", 0.281, 0.2197, 0.9304], ["O", 0.1188, 0.9179, 0.6976], ["O", 0.953, 0.4668, 0.4621], ["O", 0.4165, 0.3911, 0.7389], ["Hf", 0.2891, 0.519, 0.7365], ["O", 0.6685, 0.5769, 0.5493], ["O", 0.6971, 0.2583, 0.8761], ["La", 0.7477, 0.4586, 0.4932], ["La", 0.0817, 0.6781, 0.8878], ["O", 0.878, 0.7048, 0.8676], ["O", 0.0223, 0.2538, 0.8179], ["O", 0.7139, 0.2849, 0.7477], ["O", 0.3232, 0.0254, 0.5462], ["O", 0.5799, 0.656, 0.6831], ["La", 0.3772, 0.8657, 0.8981], ["O", 0.9924, 0.6509, 0.5382], ["La", 0.4158, 0.1739, 0.7294], ["O", 0.5172, 0.7315, 0.9527], ["La", 0.924, 0.8502, 0.7325], ["La", 0.4847, 0.5134, 0.9243], ["O", 0.3359, 0.6549, 0.8864], ["O", 0.0619, 0.9085, 0.5507], ["O", 0.477, 0.9434, 0.7369], ["O", 0.7627, 0.4217, 0.6466], ["O", 0.7289, 0.9157, 0.6793], ["La", 0.6241, 0.1024, 0.9127], ["O", 0.297, 0.7509, 0.4704], ["O", 0.2475, 0.5313, 0.5574], ["O", 0.43, 0.4355, 0.8569], ["O", 0.1245, 0.4471, 0.752], ["La", 0.9196, 0.3291, 0.7628], ["O", 0.9681, 0.7706, 0.9525], ["Hf", 0.4414, 0.6205, 0.8314], ["O", 0.4941, 0.2889, 0.9555], ["La", 0.3809, 0.6663, 0.6444], ["O", 0.8351, 0.8047, 0.5883], ["O", 0.5497, 0.3052, 0.5381], ["O", 0.8667, 0.3771, 0.9808], ["O", 0.7025, 0.544, 0.9559], ["La", 0.2607, 0.8618, 0.7531], ["O", 0.5621, 0.2184, 0.6774], ["O", 0.2152, 0.0933, 0.7514], ["La", 0.0045, 0.5166, 0.6867], ["La", 0.7691, 0.6192, 0.8081], ["La", 0.8333, 0.5761, 0.5951], ["O", 0.4198, 0.0697, 0.9114], ["O", 0.4602, 0.9592, 0.461], ["La", 0.7282, 0.7514, 0.9158], ["O", 0.232, 0.5112, 0.6747], ["O", 0.5738, 0.5523, 0.7902], ["O", 0.7655, 0.2626, 0.4682], ["O", 0.2663, 0.1714, 0.6674], ["O", 0.2375, 0.8091, 0.6138], ["O", 0.0741, 0.472, 0.8718], ["O", 0.9359, 0.0676, 0.7333], ["O", 0.6293, 0.1247, 0.9908], ["O", 0.6571, 0.9157, 0.5262], ["O", 0.6132, 0.1174, 0.4344], ["La", 0.9116, 0.3089, 0.8782], ["O", 0.5172, 0.1419, 0.7971], ["La", 0.458, 0.5012, 0.5432], ["O", 0.2927, 0.5777, 0.7967], ["O", 0.1287, 0.6208, 0.9801], ["La", 0.1427, 0.0953, 0.52], ["La", 0.5327, 0.7703, 0.4899], ["O", 0.6005, 0.6355, 0.8708], ["La", 0.207, 0.3844, 0.8279], ["O", 0.3757, 0.3752, 0.4368], ["Hf", 0.5909, 0.8272, 0.7051], ["La", 0.6073, 0.2843, 0.6102], ["La", 0.2412, 0.3675, 0.6224], ["La", 0.6456, 0.8925, 0.5984], ["O", 0.482, 0.8657, 0.6503], ["O", 0.1226, 0.6192, 0.4377], ["O", 0.0092, 0.0052, 0.4705], ["La", 0.8871, 0.8306, 0.5171], ["O", 0.7015, 0.8147, 0.7598], ["O", 0.0261, 0.2247, 0.9511], ["O", 0.2163, 0.1995, 0.8661], ["O", 0.4399, 0.4486, 0.6149], ["O", 0.1473, 0.8937, 0.8867], ["La", 0.5165, 0.1014, 0.5188], ["Hf", 0.0996, 0.1076, 0.698], ["La", 0.9439, 0.2587, 0.6119], ["O", 0.8362, 0.5302, 0.7399], ["O", 0.9383, 0.0833, 0.8778], ["La", 0.6439, 0.4619, 0.7091], ["O", 0.7763, 0.9682, 0.9573], ["O", 0.5294, 0.0753, 0.5907], ["La", 0.5784, 0.944, 0.8058], ["O", 0.872, 0.8635, 0.4325], ["O", 0.0447, 0.0725, 0.6374], ["O", 0.1236, 0.2635, 0.5659], ["O", 0.2022, 0.0404, 0.9648], ["O", 0.6134, 0.9115, 0.8796], ["La", 0.7563, 0.1312, 0.6924], ["O", 0.9934, 0.2724, 0.688], ["La", 0.0906, 0.0497, 0.8279], ["O", 0.8689, 0.4001, 0.5515], ["O", 0.9554, 0.7155, 0.6741], ["O", 0.4162, 0.812, 0.8216], ["La", 0.6006, 0.3316, 0.8165]]}, "definitions": "The barrier for holes is the channel's valence edge less the insulator's, and that for electrons is the insulator's conduction edge less the channel's. By our own rule, the glass's valence edge passes over one filled level for every 20 anions, which in oxides usually puts it 0.2 to 0.7 eV under the highest, and with nitrogen can put it further. Its conduction edge passes over up to as many empty levels that are spread over fewer than ten atoms.", "run_times": ["r²SCAN and HSE06 on the channel's crystal in our DFT code (8 atoms): 26 s on 16 vCPUs (Intel Xeon).", "melt, quench and vibrations of the glass with PET-MAD, 6 runs (92 atoms): 702 to 2,034 s each on 4 vCPUs (AMD EPYC, Intel Xeon).", "r²SCAN relaxation of the glass in our DFT code, 6 runs (92 atoms): 170 to 773 s each on 16 vCPUs (AMD EPYC, Intel Xeon).", "levels of the glass in our DFT code, once with HSE06 and twice with dielectric-dependent PBE0, 6 runs (92 atoms): 469 to 843 s each on 16 vCPUs (AMD EPYC, Intel Xeon).", "melt and quench of the insulator on the channel with PET-MAD, 10 runs (206 atoms): 466 to 1,811 s each on 16 vCPUs (AMD EPYC, Intel Xeon).", "r²SCAN relaxation of the stack in our DFT code, 10 runs (206 atoms): 131 to 297 s each on 16 vCPUs (AMD EPYC, Intel Xeon)."]}